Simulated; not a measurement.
{"formula": "K4PaTa3O12", "space_group": "Im-3m", "property": "Bader charges", "method": {"name": "r²SCAN, with Bader's analysis of the density", "program": "our DFT code", "known_error": "In our tests on over 100 crystals, our DFT code's and VASP's mean charges of an element differed by 0.01 e in the median, and by about 0.3 e at most, in perchlorates, where our DFT code's match a calculation with all the electrons."}, "notes": ["A Bader charge is not an oxidation state: in a salt it's usually smaller, and in an alloy it also counts how the atoms share the space.", "Our own script averages the atoms' charges, and gives any maximum of the density on a bond between two like atoms of a non-metal or metalloid to those atoms.", "The values leave out spin–orbit coupling.", "The remaining notes are on the crystal's structure and ground state.", "Few compounds of Pa have been made, so a missing competing phase is likelier than usual.", "Where empty 5f levels set the gap, that in r²SCAN can be far narrower than a hybrid functional's, and we haven't tested it against measurement.", "With spin–orbit coupling a gap in r²SCAN is usually too narrow, so it needn't be nearer the real one than the gap without."], "values": {"mean_charges_e": {"K": 0.84, "Pa": 2.99, "Ta": 3.03, "O": -1.29}, "mean_basin_volumes_Å3": {"K": 16.3, "Pa": 14.8, "Ta": 9.2, "O": 13.8}}, "structure": {"cell": {"a": 8.171}, "sites": [["K", "8c", 0.25, 0.25, 0.25], ["Pa", "2a", 0, 0, 0], ["Ta", "6b", 0, 0.5, 0.5], ["O", "12d", 0.25, 0, 0.5], ["O", "12e", 0.2618, 0, 0]], "relaxed_in": "r²SCAN", "starting_structure": "a calculated one from the Alexandria database"}, "ground_state": {"method": "r²SCAN", "program": "our DFT code", "energy_above_hull_meV_per_atom": 33, "magnetic_order": "none"}, "run_times": {"this_property": ["Our DFT code, r²SCAN single point with Bader charges (20 atoms, 6×6×6 k-mesh): 34 s on 4 vCPUs (Intel Xeon)."]}}